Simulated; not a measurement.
{"formula": "InGaN2", "space_group": "Pmc2_1", "property": "elastic stiffness", "method": {"name": "r²SCAN, from the stresses under strains of about 1% with the atoms relaxed, at 0 K", "program": "dft", "known_error": "In our tests of r²SCAN on semiconductors and insulators without moments, the bulk modulus was typically 6% from the measured one (167 crystals), and the shear modulus 4%, mostly too high (57)."}, "notes": ["The constants are the independent ones, in Voigt's notation, with x along a and y in the plane of a and b.", "The first three moduli are a polycrystal's, as Hill's means of Reuss's and Voigt's bounds, and they give the sound speeds and the Debye temperature. The hydrostatic bulk modulus is a single crystal's, in the limit of zero pressure. The minimum conductivity is Cahill's estimate of what vibrations alone would carry in the same solid fully disordered, at high temperature, and isn't the crystal's.", "An elastically stable crystal can still have unstable vibrations."], "structure": {"cell": {"a": 3.344, "b": 5.855, "c": 5.452}, "sites": [["In", "2a", 0, 0.1736, 0], ["Ga", "2b", 0.5, 0.3394, 0.499], ["N", "2a", 0, 0.1838, 0.6014], ["N", "2b", 0.5, 0.3573, 0.1423]], "relaxed_in": "r²SCAN", "starting_structure": "an ordered model of a disordered alloy, made by putting other elements into a structure from the Materials Project or the Crystallography Open Database and relaxing it with the learned potential PET-OMat"}, "values": {"bulk_modulus_GPa": 165, "shear_modulus_GPa": 78.1, "young_modulus_GPa": 202, "poisson_ratio": 0.3, "elastically_stable": true, "elastic_constants_GPa": {"C11": 274, "C12": 116, "C13": 92.3, "C22": 283, "C23": 102, "C33": 306, "C44": 72.0, "C55": 67.9, "C66": 71.2}, "density_g_per_cm3": 6.61, "hydrostatic_bulk_modulus_GPa": 165, "bulk_modulus_bounds_GPa": [165, 165], "shear_modulus_bounds_GPa": [77.3, 79.0], "universal_anisotropy_index": 0.12, "bulk_over_shear_modulus": 2.11, "young_moduli_along_x_y_z_GPa": [217, 220, 257], "linear_compressibilities_along_x_y_z_per_TPa": [2.17, 1.93, 1.97], "longitudinal_sound_speed_km_per_s": 6.38, "transverse_sound_speed_km_per_s": 3.44, "mean_sound_speed_km_per_s": 3.84, "debye_temperature_K": 482, "minimum_lattice_thermal_conductivity_W_per_m_K": 1.3}, "ground_state": {"method": "r²SCAN", "program": "dft", "energy_above_hull_meV_per_atom": 33, "magnetic_order": "none"}, "notes_on_the_results": {"notes": ["The remaining notes are on the crystal's structure and ground state.", "At its size, the gap in r²SCAN is typically 20 to 40% too narrow, by our tests, and can be under half the real one."]}, "run_times": {"this_property": ["r²SCAN relaxation in a fixed cell for the elastic constants, 7 runs (8 atoms, 450 k-points): from 7 s (2 steps) to 17 s (4 steps) on 16 vCPUs (AMD EPYC), summing to 1.7 min."]}}